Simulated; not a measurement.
{"formula": "K2(O2)Cl", "space_group": "I4/mmm", "property": "effective masses", "method": {"name": "r²SCAN without spin–orbit coupling or phonons, as the bare bands' conductivity masses, averaged over each edge's carriers at 300 K", "program": "The DFT code and BoltzTraP2 26.3.1"}, "notes": ["A carrier's mass is the harmonic mean over directions.", "The distance to the next band is the least at one k-point, among the states within 0.1 eV of the edge.", "The masses are averaged over magnetic domains.", "The moments are held in their order, which a real crystal may have lost at 300 K. Another order, even of nearly the same energy, can halve or double a heavy mass.", "Values are capped at 50 mₑ. A heavier mass is only rough, and the interpolation's noise can make it far too light.", "The remaining notes are on the crystal's structure and ground state.", "Where the moments lie on non-metals, the gap in r²SCAN can be far narrower than a hybrid functional's.", "r²SCAN can choose the wrong magnetic order, or give one to a crystal that really has none."], "caution": "Some of these results are doubtful; see the notes after them.", "values": {"electron_mass_mₑ": 8.7, "electron_masses_by_direction_mₑ": {"in the ab plane": 10, "along c": 6.6}, "electron_density_of_states_mass_mₑ": 6.0, "effective_density_of_conduction_states_at_300_K_per_cm3": 3.7e+20, "distance_to_the_next_conduction_band_of_its_spin_eV": 3.96, "hole_mass_mₑ": "over 50", "hole_masses_by_direction_mₑ": {"in the ab plane": "over 50", "along c": 36}, "hole_density_of_states_mass_mₑ": 26, "effective_density_of_valence_states_at_300_K_per_cm3": 3.3e+21, "distance_to_the_next_valence_band_of_its_spin_eV": 0.44}, "structure": {"cell": {"a": 5.112, "c": 7.812}, "sites": [["K", "4d", 0, 0.5, 0.25], ["Cl", "2a", 0, 0, 0], ["O", "4e", 0, 0, 0.4146]], "relaxed_in": "r²SCAN", "starting_structure": "a calculated one from the Alexandria database"}, "ground_state": {"method": "r²SCAN", "program": "dft", "energy_above_hull_meV_per_atom": 43, "magnetic_order": "antiferromagnetic", "kind_of_order_is_decided_in_this_method": false}, "notes_on_the_results": {"notes": ["Holes: 78 mₑ in the ab plane and 36.3 along c, with a harmonic mean of 56. Their density-of-states mass, with all bands and valleys, is 25.7 mₑ. At the edge's own wavevector, the next band of its spin lies 0.45 eV lower. Among the states within 0.1 eV of the edge, that vertical distance falls to about 0.44 eV.", "The gap of these bands, 0.77 eV, is well under HSE06's, 2.53, so their edges may be other states than the real ones, or have other shapes.", "The magnetic cell is twice as large as the crystal's primitive cell. That folds the bands, so the next band can be the same one, brought from another wavevector.", "The remaining notes are on the crystal's structure and ground state.", "The magnetic order is undecided, since the lowest states are too close to rank with confidence.", "The pattern of the opposed spins is in doubt, since the order that was lowest in rougher runs seems to lack a change of structure by which the ground state gained. The gap depends on the order: in r²SCAN and on the same k-points, another state, with a net moment of 1.0 μB per formula unit, has a gap that is 0.23 eV narrower.", "In its magnetic order, a distortion strains the crystal by up to 1.5%, which is averaged out in the structure that is given."], "on_the_method": {"known_error": "We have no test on magnets or on bands as narrow as its electrons' and holes', whose masses depend strongly on the functional, and whose real carriers often hop as small polarons."}}, "run_times": {"this_property": ["r²SCAN single point with band energies, 4 runs (10 atoms, 256 k-points, spin-polarised): from 11 s (bands at 56 k-points) to 30 s (bands at 320 k-points) on 16 vCPUs (Intel Xeon), summing to 68 s.", "BoltzTraP2, band interpolation and Boltzmann transport (10 atoms, 6 bands, 83 irreducible k-points): 6 s on 4 vCPUs (AMD EPYC).", "Together these used 19 vCPU-minutes."]}}